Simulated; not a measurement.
{"formula": "La3Re2O10", "space_group": "C2/m", "property": "magnetic ground state among collinear orders", "method": {"name": "r²SCAN", "program": "dft", "known_error": "On insulators without a U in our tests, it told rightly whether a magnet has a net moment or is an antiferromagnet in 124 of 135, missed measured ordered moments by 0.4 μB on average, and gave an order to 9 of 22 that really have none. Its competing phases and elements may have used one too. Put on one zero, their energies agreed within 0.13 meV per atom in nine of ten, but about one magnetic run in fifty ended in another state."}, "notes": ["The moments are spins alone, and a site's is that within a sphere whose radius is about 0.4 of its atom's shortest bond.", "A label such as O3 counts that element's sites, in the structure's order.", "The values with spin–orbit coupling rest on a further run, with no atom moved and the spins started along c. All the others leave it out."], "caution": "Some of these results are doubtful; see the notes after them.", "values": {"magnetic_order": "antiferromagnetic", "kind_of_order_is_decided_in_this_method": true, "net_moment_μB_per_formula_unit": 0.0, "site_moments_μB": {"Re": [0.16, -0.16], "O3": [0.05, -0.05], "O4": [0.03, -0.03]}, "with_spin_orbit": {"sizes_of_spin_moments_μB": {"Re": 0.15}}, "without_it_on_the_same_k_points": {"sizes_of_spin_moments_μB": {"Re": 0.16}}, "list_of_orders": [{"order": "the ground state's order (spins opposed in half of the Re–Re pairs at 5.37 Å and none at 5.67 Å)", "energy_meV_per_magnetic_atom": -4.4}, {"order": "spins opposed in half of the Re–Re pairs at 5.37 Å and all at 5.67 Å", "energy_meV_per_magnetic_atom": -4.0}, {"order": "spins opposed in all of the Re–Re pairs at 5.37 Å and all at 5.67 Å", "energy_meV_per_magnetic_atom": -1.0}, {"order": "spins opposed in none of the Re–Re pairs at 5.37 Å and all at 5.67 Å", "energy_meV_per_magnetic_atom": -0.6}, {"order": "parallel spins", "energy_meV_per_magnetic_atom": 0}]}, "structure": {"cell": {"a": 7.898, "b": 7.853, "c": 7.134, "beta": 115.21}, "sites": [["La", "2a", 0, 0, 0], ["La", "4h", 0, 0.2581, 0.5], ["Re", "4i", 0.3659, 0, 0.8257], ["O", "4i", 0.0963, 0, 0.7195], ["O", "4i", 0.3289, 0, 0.5294], ["O", "4i", 0.354, 0, 0.096], ["O", "8j", 0.1336, 0.2648, 0.2122]], "relaxed_in": "r²SCAN", "starting_structure": "a measured one from the Crystallography Open Database"}, "ground_state": {"method": "r²SCAN", "program": "dft", "energy_above_hull_meV_per_atom": 0}, "notes_on_the_results": {"notes": ["By their coarse meshes of k-points, the list's energies can be several meV off.", "Spins are parallel out to 2.49 Å, and opposed in half of the Re–Re pairs at 5.37 Å and in half at 5.57 Å. The spins form alternating (1 1 −1) layers, 4.9 Å apart.", "This is the lowest state found from 13 collinear starts. The list's distances and energies, per Re, are from rougher runs with fewer k-points, on the structure relaxed from parallel spins. With the full k-points, and relaxed only where that promised a gain, this state lies 4.4 meV per Re below parallel spins. Relaxing this order promised next to no gain, so its structure is the one to which the parallel start relaxed. The list leaves out further states, from −0.2 up.", "In r²SCAN, a gap as narrow as this crystal's is often half the real one, or less."]}}